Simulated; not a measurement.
{"material": "amorphous As₄₂Se₅₈", "family": "selector and phase-change alloys", "design": {"base": "Se", "second": "As", "second_percent": 42, "third": null, "third_percent": 0, "fourth": null, "fourth_percent": 0}, "nominal_atomic_percent": {"As": 42.0, "Se": 58.0}, "method": "A learned potential (a NEP) cooled 6 melts of about 100 atoms (starting temperature 1200 K) at 0.7 K/ps, under 0.3 GPa, and another, PET-MAD, annealed them. r²SCAN+rVV10 then relaxed each glass's atoms and volume at 0 K. The melts were cooled under a load, which was chosen to bring six trial glasses near their measured densities. So fast a quench leaves more disorder than a real glass has, and the composition may really crystallise or unmix. VASP then calculated the cells in r²SCAN+rVV10 at one k-point, without spin. A cell counts as relaxed if no force is over 0.15 eV/Å. A learned potential proposes how the ions follow a strain or a field, and directions in which it slides are pinned. That can leave one cell's modulus a fifth too high. The moduli are Voigt's averages, an upper bound. Neighbours are counted within 0.4 Å of the sum of their covalent radii but not across four-membered rings, and their means are over the atoms. The mean bond length averages each kind of bond's median. The formation energy is from the elements' crystals and molecules, whose runs had their own cutoff and k-meshes, with no correction. The electrons' responses are plain r²SCAN's. The spectrum is of independent electrons on a finer mesh, with the empty bands raised by HSE06's shift. Tauc's line is fitted where α is 100,000 to 400,000 per cm. The index is at 1550 nm, from that spectrum alone. The index leaves out the defects' absorption, below the Tauc gap or under 0.25 eV in r²SCAN. A nearly gapless cell's index can be a fifth from the others'.", "check_against_measurements": {"summary": "Against measurements on chalcogenide films and glasses, this method's mean error, and its root-mean-square error in a change, were: density 3% low and 4% (32 cases, and 1 with no value); Young's modulus 14% low and 20% (32 cases); index 7% high and 11% (18 cases); dielectric constant κ 4% high and 24% (8 cases, and 2 with no value); Tauc gap 22% low and 29% (27 cases). Over amorphous materials of all sorts, they were 1% high and 2% for 50 bond lengths, and 1% high and 13% for 53 coordination numbers. Between like materials the Tauc gap did no better than predicting no change. There were too few cases to judge dielectric constant κ. No formation energy or thermal conductivity was compared.", "properties": {"density": {"bar": "met", "least_change_taken_as_resolved": "10%"}, "Young's modulus": {"bar": "missed, with an error in a change of 20%, against a bar of 13% and 44% for predicting no change", "least_change_taken_as_resolved": "22%"}, "refractive index": {"bar": "missed, with an error in a change of 11%, against a bar of 3.5% and 22% for predicting no change", "least_change_taken_as_resolved": "13%"}, "mean bond length": {"bar": "missed, with an error in a change of 2.7% among films, against a bar of 2% and 22% for predicting no change", "least_change_taken_as_resolved": "4%"}, "mean coordination number": {"bar": "missed, with an error in a change of 13% (15% among films), against a bar of 10% and 69% for predicting no change", "least_change_taken_as_resolved": "17%"}}, "failed": {"Tauc gap, between like materials": "an error in a change of 29%, against a bar of 9% and 24% for predicting no change"}}, "remarks": ["Tauc's line is fitted to the cells' mean r²SCAN spectrum of independent electrons, raised by that much, where α is 100,000 to 400,000 cm⁻¹."], "density_g_per_cm3": {"mean": 4.447, "standard_error": 0.022, "cells": 6}, "youngs_modulus_gpa": {"mean": 15.371, "standard_error": 0.726, "cells": 6}, "refractive_index": {"mean": 2.842, "standard_error": 0.032, "cells": 4}, "static_dielectric_constant": {"mean": 10.593, "standard_error": 0.854, "cells": 3}, "tauc_gap_ev": {"mean": 1.601, "standard_error": 0.015, "cells": 4}, "mean_coordination": {"mean": 2.42, "standard_error": 0.0, "cells": 6}, "mean_bond_length_angstrom": {"mean": 2.43, "standard_error": 0.001, "cells": 6}, "formation_energy_ev_per_atom": {"mean": -0.04, "standard_error": 0.002, "cells": 6}, "reuss_lower_bound_on_youngs_modulus_gpa": 13.147, "neighbours": {"As": {"As": {"number": 0.325, "median_distance_angstrom": 2.519}, "Se": {"number": 2.675, "median_distance_angstrom": 2.425}}, "Se": {"As": {"number": 1.937, "median_distance_angstrom": 2.425}, "Se": {"number": 0.063, "median_distance_angstrom": 2.358}}}, "spectrum": {"note": "Near and below the gap it includes the defect states that so fast a quench leaves.", "photon_energy_ev": [0.6, 1.1, 1.6, 2.1, 2.6, 3.1, 3.6, 4.1, 4.6], "epsilon_2": [0.019, 0.29, 0.244, 1.809, 5.352, 8.012, 9.417, 10.029, 10.118]}, "notes_on_the_results": {"remarks": ["Cell 3 gave no response to a field. The electrons didn't reach self-consistency.", "HSE06's highest filled and lowest empty levels at Γ, which may be a defect's, lie 1.96, 0.80, 1.73, 1.83 eV apart in the cells. It puts the six levels on each side of the gap 0.50 eV further apart, on average, than r²SCAN does.", "The cells' own indices are 2.807, 2.933, 2.830, 2.793, and those cells' mean density is 4.434 g/cm³."]}, "run_times": ["melt and quench on a learned NEP in LAMMPS, and an anneal on PET-MAD-S 1.6, 6 runs (100 atoms): 888 to 1,124 s each on 4 vCPUs (AMD EPYC).", "r²SCAN+rVV10 relaxation in VASP, 6 runs (100 atoms): 421 to 1,411 s each on 16 vCPUs (AMD EPYC, Intel Xeon).", "r²SCAN response to a field in VASP, 3 runs (100 atoms): 1,342 to 3,246 s each on 16 vCPUs (AMD EPYC).", "r²SCAN+rVV10 force constants in VASP, 3 runs (100 atoms): 529 to 800 s each on 16 vCPUs (AMD EPYC).", "r²SCAN+rVV10 elastic constants in VASP, 6 runs (100 atoms): 658 to 984 s each on 16 vCPUs (AMD EPYC, Intel Xeon).", "HSE06 levels in VASP, 4 runs (100 atoms): 150 to 220 s each on 16 vCPUs (AMD EPYC).", "r²SCAN optical spectrum in VASP, 4 runs (100 atoms): 362 to 926 s each on 16 vCPUs (AMD EPYC, Intel Xeon).", "r²SCAN response to a field in VASP, with no result: 5,145 s on 16 vCPUs (AMD EPYC)."]}